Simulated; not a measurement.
{"series": "H in the O vacancy + H on a nearby anion → the vacancy + H₂, in a cell of charge +2, at the vacancy that O210 leaves in a stack of amorphous HfO₂ on amorphous InGa₃Zn₂O₈, and in stacks made from the same glass, by the channel's share of In among In and Ga", "what_changes": "the channel's share of In among In and Ga, and with it the glass's own bonds and built-in field, as it rearranged when its cations were replaced. So a change between members is partly an accident of this small cell, and needn't have the sign of the mean over a film", "about": "These values are gathered from the members' own records, and the series may have further members that aren't given here. A pair of members is compared in the methods that have both. The methods disagree on it if two put it in opposite orders, each by more than any stated margin, and it's otherwise too close to tell if one is within that margin. Signs are counted likewise. A percentage is null where the mean size is within the margin. Agreement between methods doesn't show that they're right.", "quantities": [{"quantity": "the barrier from the start, in eV", "methods_and_checks": ["Plane-wave PAW DFT, with waves that fade out about a cutoff of 510 eV and end at 561, the one k-point (¼, ¼, ¼) and 0.01 eV of Gaussian smearing. A learned potential proposed each route, and r²SCAN and HSE06 each relaxed its ends and its elastic band, unless a member's note says otherwise. The other hybrids are single points on HSE06's path, and the other functionals on r²SCAN's. Each member has its own lowest route, so the partner atoms can differ, as well as what the series changes. A route has a start and an end. Each is this route's own local minimum, with the reactants or the products side by side, and their lowest form can lie well under it. Against 10 measured activation energies of H₂'s reaction with dangling bonds and of the H's loss, with zero-point terms, HSE06 was 0.35 eV off on average (16% of their size). That missed our marks, but beat predicting no change between like cases. The others' mean misses were: HISS 0.36 eV (17%), r²SCAN 0.39 eV (18%). At the Si and Ge of a channel, its barriers counted from H₂ in the gas were on average 0.33 eV too low (21%), and its energies to free an H atom 0.48 eV too high (18%). Some of the measured barriers count from H₂ dissolved in the oxide, which could move that first error by 0.1 eV (6%) either way. Those are all in Si, SiGe, SiC or SiO₂, and no other material's, passivant's or step's energy was checked."], "members": [{"member": "25%: a vacancy of O, with amorphous InGa₃Zn₂O₈", "note": "In HSE06 and r²SCAN the end's H₂ is stretched, so it is bound to the site and not free. In HSE06 the end lies under 0.03 eV below the top, and so is hardly a minimum. In r²SCAN another route's start, with the reactants placed otherwise, lies 0.10 eV under this one's, so the barrier from there is that much higher. The two paths differ in whether O97–Hf178 changes, so some of the functionals' spread may come from that.", "HSE06": 0.61, "HISS": 0.74, "r²SCAN": 0.47}, {"member": "50%: a vacancy of O, with amorphous InGaZnO₄", "note": "In HSE06 the end's H₂ is stretched, so it is bound to the site and not free.", "HSE06": 0.7, "HISS": 0.76, "r²SCAN": 0.58}, {"member": "75%: a vacancy of O, with amorphous In₃GaZn₂O₈", "note": "In HSE06 O201 has left its own site at the end, and lies 0.2 Å from the vacancy's. So the vacancy has moved, and the energies that use the end include that move. In HSE06 an atom over 5 Å away moves by over 0.4 Å between the ends, so the energies may include a change in the stack itself. In r²SCAN another route's start, with the reactants placed otherwise, lies 0.22 eV under this one's, so the barrier from there is that much higher. The two paths differ in whether In5–O260, In15–O250, Ga11–O257 and Zn42–O260 change, so some of the functionals' spread may come from that.", "HSE06": 0.09, "HISS": 0.02, "r²SCAN": 0.14}], "agreement": {"margin": 0.05, "all methods": {"on_each_member's_sign": {"agree": 2, "disagree": 0, "too_close_to_tell": 1}, "on_each_pair's_order": {"agree": 2, "disagree": 0, "too_close_to_tell": 1}}, "HISS against HSE06": {"on_each_member's_sign": {"agree": 2, "disagree": 0, "too_close_to_tell": 1}, "on_each_pair's_order": {"agree": 2, "disagree": 0, "too_close_to_tell": 1}, "mean_difference": 0.04, "mean_absolute_difference_as_percent_of_the_mean_size": 18.6, "mean_absolute_difference_in_changes_between_members_as_percent_of_their_mean_size": 32.8}, "r²SCAN against HSE06": {"on_each_member's_sign": {"agree": 3, "disagree": 0}, "on_each_pair's_order": {"agree": 3, "disagree": 0}, "mean_difference": -0.07, "mean_absolute_difference_as_percent_of_the_mean_size": 22.1, "mean_absolute_difference_in_changes_between_members_as_percent_of_their_mean_size": 31.1}}}, {"quantity": "the reverse barrier, in eV", "methods_and_checks": ["Plane-wave PAW DFT, with waves that fade out about a cutoff of 510 eV and end at 561, the one k-point (¼, ¼, ¼) and 0.01 eV of Gaussian smearing. A learned potential proposed each route, and r²SCAN and HSE06 each relaxed its ends and its elastic band, unless a member's note says otherwise. The other hybrids are single points on HSE06's path, and the other functionals on r²SCAN's. Each member has its own lowest route, so the partner atoms can differ, as well as what the series changes. A route has a start and an end. Each is this route's own local minimum, with the reactants or the products side by side, and their lowest form can lie well under it. Against 10 measured activation energies of H₂'s reaction with dangling bonds and of the H's loss, with zero-point terms, HSE06 was 0.35 eV off on average (16% of their size). That missed our marks, but beat predicting no change between like cases. The others' mean misses were: HISS 0.36 eV (17%), r²SCAN 0.39 eV (18%). At the Si and Ge of a channel, its barriers counted from H₂ in the gas were on average 0.33 eV too low (21%), and its energies to free an H atom 0.48 eV too high (18%). Some of the measured barriers count from H₂ dissolved in the oxide, which could move that first error by 0.1 eV (6%) either way. Those are all in Si, SiGe, SiC or SiO₂, and no other material's, passivant's or step's energy was checked."], "members": [{"member": "25%: a vacancy of O, with amorphous InGa₃Zn₂O₈", "note": "In HSE06 and r²SCAN the end's H₂ is stretched, so it is bound to the site and not free. In HSE06 the end lies under 0.03 eV below the top, and so is hardly a minimum. In r²SCAN another route's start, with the reactants placed otherwise, lies 0.10 eV under this one's, so the barrier from there is that much higher. The two paths differ in whether O97–Hf178 changes, so some of the functionals' spread may come from that.", "HSE06": 0.03, "HISS": 0.04, "r²SCAN": 0.04}, {"member": "50%: a vacancy of O, with amorphous InGaZnO₄", "note": "In HSE06 the end's H₂ is stretched, so it is bound to the site and not free.", "HSE06": 0.06, "HISS": 0.08, "r²SCAN": 0.07}, {"member": "75%: a vacancy of O, with amorphous In₃GaZn₂O₈", "note": "In HSE06 O201 has left its own site at the end, and lies 0.2 Å from the vacancy's. So the vacancy has moved, and the energies that use the end include that move. In HSE06 an atom over 5 Å away moves by over 0.4 Å between the ends, so the energies may include a change in the stack itself. In r²SCAN another route's start, with the reactants placed otherwise, lies 0.22 eV under this one's, so the barrier from there is that much higher. The two paths differ in whether In5–O260, In15–O250, Ga11–O257 and Zn42–O260 change, so some of the functionals' spread may come from that.", "HSE06": 0.85, "HISS": 0.77, "r²SCAN": 1.01}], "agreement": {"margin": 0.05, "all methods": {"on_each_member's_sign": {"agree": 2, "disagree": 0, "too_close_to_tell": 1}, "on_each_pair's_order": {"agree": 2, "disagree": 0, "too_close_to_tell": 1}}, "HISS against HSE06": {"on_each_member's_sign": {"agree": 2, "disagree": 0, "too_close_to_tell": 1}, "on_each_pair's_order": {"agree": 2, "disagree": 0, "too_close_to_tell": 1}, "mean_difference": -0.0167, "mean_absolute_difference_as_percent_of_the_mean_size": 11.7, "mean_absolute_difference_in_changes_between_members_as_percent_of_their_mean_size": 12.2}, "r²SCAN against HSE06": {"on_each_member's_sign": {"agree": 2, "disagree": 0, "too_close_to_tell": 1}, "on_each_pair's_order": {"agree": 2, "disagree": 0, "too_close_to_tell": 1}, "mean_difference": 0.06, "mean_absolute_difference_as_percent_of_the_mean_size": 19.1, "mean_absolute_difference_in_changes_between_members_as_percent_of_their_mean_size": 18.3}}}, {"quantity": "the reaction energy, in eV", "methods_and_checks": ["Plane-wave PAW DFT, with waves that fade out about a cutoff of 510 eV and end at 561, the one k-point (¼, ¼, ¼) and 0.01 eV of Gaussian smearing. A learned potential proposed each route, and r²SCAN and HSE06 each relaxed its ends and its elastic band, unless a member's note says otherwise. The other hybrids are single points on HSE06's path, and the other functionals on r²SCAN's. Each member has its own lowest route, so the partner atoms can differ, as well as what the series changes. A route has a start and an end. Each is this route's own local minimum, with the reactants or the products side by side, and their lowest form can lie well under it. Against 10 measured activation energies of H₂'s reaction with dangling bonds and of the H's loss, with zero-point terms, HSE06 was 0.35 eV off on average (16% of their size). That missed our marks, but beat predicting no change between like cases. The others' mean misses were: HISS 0.36 eV (17%), r²SCAN 0.39 eV (18%). At the Si and Ge of a channel, its barriers counted from H₂ in the gas were on average 0.33 eV too low (21%), and its energies to free an H atom 0.48 eV too high (18%). Some of the measured barriers count from H₂ dissolved in the oxide, which could move that first error by 0.1 eV (6%) either way. Those are all in Si, SiGe, SiC or SiO₂, and no other material's, passivant's or step's energy was checked."], "members": [{"member": "25%: a vacancy of O, with amorphous InGa₃Zn₂O₈", "note": "In HSE06 and r²SCAN the end's H₂ is stretched, so it is bound to the site and not free. In HSE06 the end lies under 0.03 eV below the top, and so is hardly a minimum. In r²SCAN another route's start, with the reactants placed otherwise, lies 0.10 eV under this one's, so the barrier from there is that much higher. The two paths differ in whether O97–Hf178 changes, so some of the functionals' spread may come from that.", "HSE06": 0.58, "HISS": 0.7, "r²SCAN": 0.43}, {"member": "50%: a vacancy of O, with amorphous InGaZnO₄", "note": "In HSE06 the end's H₂ is stretched, so it is bound to the site and not free.", "HSE06": 0.64, "HISS": 0.68, "r²SCAN": 0.51}, {"member": "75%: a vacancy of O, with amorphous In₃GaZn₂O₈", "note": "In HSE06 O201 has left its own site at the end, and lies 0.2 Å from the vacancy's. So the vacancy has moved, and the energies that use the end include that move. In HSE06 an atom over 5 Å away moves by over 0.4 Å between the ends, so the energies may include a change in the stack itself. In r²SCAN another route's start, with the reactants placed otherwise, lies 0.22 eV under this one's, so the barrier from there is that much higher. The two paths differ in whether In5–O260, In15–O250, Ga11–O257 and Zn42–O260 change, so some of the functionals' spread may come from that.", "HSE06": -0.76, "HISS": -0.75, "r²SCAN": -0.87}], "agreement": {"margin": 0.05, "all methods": {"on_each_member's_sign": {"agree": 3, "disagree": 0}, "on_each_pair's_order": {"agree": 2, "disagree": 0, "too_close_to_tell": 1}}, "HISS against HSE06": {"on_each_member's_sign": {"agree": 3, "disagree": 0}, "on_each_pair's_order": {"agree": 2, "disagree": 0, "too_close_to_tell": 1}, "mean_difference": 0.0567, "mean_absolute_difference_as_percent_of_the_mean_size": 8.6, "mean_absolute_difference_in_changes_between_members_as_percent_of_their_mean_size": 7.9}, "r²SCAN against HSE06": {"on_each_member's_sign": {"agree": 3, "disagree": 0}, "on_each_pair's_order": {"agree": 3, "disagree": 0}, "mean_difference": -0.13, "mean_absolute_difference_as_percent_of_the_mean_size": 19.7, "mean_absolute_difference_in_changes_between_members_as_percent_of_their_mean_size": 2.9}}}]}